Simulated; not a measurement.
{"formula": "FeCoGaAl", "space_group": "I-4m2", "property": "magnetocrystalline anisotropy and orbital moments", "method": {"name": "r²SCAN with spin–orbit coupling, in the projected form, by second variation, summed by tetrahedra", "program": "dft", "known_error": "On 20 ferromagnetic metals in our tests, given their measured structures and orders, it had the measured easy direction for 16 and the anisotropy constant within a factor of two for 10, but another order can reverse its sign. r²SCAN has no unique form for spins that can tilt. On 60 random magnets with small cells, in the DFT code but with smearing, older PAW data and coarser k-meshes, the spin–orbit part in its multicollinear form, which we trust less, differed from the projected form's by a median of 21%, and had the other sign for 6. In the projected form, second variation came within 10% of self-consistent runs for 56 of the 58 of those that had both."}, "notes": ["In the calculated order, spins are opposed in all of the Co–Fe pairs at 2.76 Å and in none at 3.16 Å. The real crystal's pattern can be another.", "The remaining notes are on the crystal's structure and ground state.", "r²SCAN puts the magnetic metals Cr, Fe and Co too low in energy beside many of their compounds, so one that has been made can seem unstable, most of all where that element is among its competing phases.", "r²SCAN can give a metal moments that are too large, or that the real one lacks, and can choose the wrong order."], "caution": "The crystal's structure or ground state is in some doubt; see the notes after the results.", "values": {"anisotropy_constant_MJ_per_m3": -0.083, "anisotropy_energy_meV_per_magnetic_atom": -0.012, "easy_plane_at_right_angles_to": "c", "direction_is_clear_of_the_k_point_error": true, "orbital_moments_μB": {"spins along c": {"Fe": 0.039, "Co": 0.031}, "spins along a": {"Fe": 0.047, "Co": 0.037}}}, "structure": {"cell": {"a": 3.903, "c": 6.315}, "sites": [["Fe", "2a", 0, 0, 0], ["Co", "2b", 0, 0, 0.5], ["Ga", "2c", 0, 0.5, 0.25], ["Al", "2d", 0, 0.5, 0.75]], "relaxed_in": "r²SCAN", "starting_structure": "a calculated one from the Alexandria database"}, "ground_state": {"method": "r²SCAN", "program": "dft", "energy_above_hull_meV_per_atom": 101, "magnetic_order": "antiferromagnetic"}, "notes_on_the_results": {"notes": ["Spin–orbit coupling is added to the collinear state by second variation. In r²SCAN the spin moments within atomic spheres are Fe ±2.08, Co ±0.79 μB. The magnetic atoms are taken to be those of Fe and Co.", "The spins lie in the plane at right angles to c. Along c they cost 0.0124 meV per magnetic atom more, so K = −0.083 MJ/m³, to within about 0.020 from the k-points and how they are summed.", "In meV per magnetic atom, the energy along a less that along c is made of −0.0187 from spin–orbit coupling in second variation with smearing, +0.0008 from removing the smearing and +0.0055 from the dipolar fields between the atoms (without a sample's shape). Half the change in each element's spin–orbit energy is Fe −0.0317, Co +0.0283, Ga −0.0116, Al −0.0023. That splits what two elements cause together equally between them, and would add up to the first part if second order were exact.", "Orbital moments are means over a site's atoms, projected on orthogonalised (Löwdin) atomic orbitals, in second variation, and positive where parallel to the atom's spin.", "The dipolar part is summed over the spin density of the run without spin–orbit coupling. It leaves out each atom's field on itself, taking an atom to be all the points that lie nearest to it. With touching spheres as the atoms, it would be +0.0038 meV per magnetic atom, in place of +0.0055.", "In its projected form, r²SCAN sees the spin density only along the direction that is being tested, so a tilt of the spins away from that direction has no exchange field.", "The finest k-mesh has 3,456 points. The directions' energies are summed on it by tetrahedra, which have no smearing but converge more slowly with the k-mesh. The density, the spin and orbital moments and the elements' shares have a Gaussian smearing of 0.1 eV. The PAW data and the cutoff, of 561 eV, are the defaults of the DFT code.", "The anisotropy is for 0 K, and includes the dipolar energy. We haven't tested the orbital moments against measurements. The anisotropy belongs to the distorted crystal, and can be quite different in space group F-43m, with which the relaxation began.", "The remaining notes are on the crystal's structure and ground state.", "The crystal's relaxation began in space group F-43m with 4 atoms in the primitive cell, and didn't keep that symmetry.", "Against the structure on which the magnetic orders were first compared, the lowest one's relaxation strains the crystal by up to 9.7%."]}, "run_times": {"this_property": ["r²SCAN single point (8 atoms, 432 k-points, spin-polarised): 16 s on 4 vCPUs (Intel Xeon).", "NumPy and SciPy, dipolar sum over the spin density: 3 s on 4 vCPUs (Intel Xeon).", "r²SCAN single point with force-theorem magnetic anisotropy, continued from the converged state (8 atoms, 432 k-points, 3,456-point k-mesh for the non-self-consistent bands, spin-polarised): 2.8 min on 4 vCPUs (Intel Xeon).", "Together these used 12 vCPU-minutes."]}}